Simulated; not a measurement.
{"formula": "K5PtAuO2", "space_group": "P4/mmm", "property": "spin–orbit splittings at the band edges", "method": {"name": "r²SCAN with spin–orbit coupling", "program": "dft", "known_error": "In our tests on 11 semiconductors with no atom heavier than tellurium, r²SCAN's split-off energies were typically 5% under the measured ones (in Carrier and Wei, arXiv:cond-mat/0403409), while its gaps are usually too narrow, and its spin splittings have had only one test against measurement (Sakano et al., arXiv:1205.3005)."}, "notes": ["The bands, and so the gap, were made self-consistent with spin–orbit coupling, with no atom moved."], "caution": "The crystal's structure or ground state is in some doubt; see the notes after the results.", "values": {"r²SCAN_gap_without_the_coupling_eV": 0.08, "r²SCAN_gap_with_the_coupling_eV": 0.0}, "structure": {"cell": {"a": 5.235, "c": 9.071}, "sites": [["K", "1a", 0, 0, 0], ["K", "4i", 0, 0.5, 0.2891], ["Pt", "1b", 0, 0, 0.5], ["Au", "1c", 0.5, 0.5, 0], ["O", "2g", 0, 0, 0.275]], "relaxed_in": "r²SCAN+rVV10", "starting_structure": "a calculated one from the Alexandria database"}, "ground_state": {"method": "r²SCAN+rVV10", "program": "dft", "energy_above_hull_meV_per_atom": 86, "magnetic_order": "none"}, "notes_on_the_results": {"notes": ["With the coupling any gap is under 0.05 eV in this functional, so there are no band edges to tell of.", "HSE06 with the coupling keeps a gap, of 0.51 eV.", "The remaining notes are on the crystal's structure and ground state.", "In r²SCAN+rVV10, a gap as narrow as this crystal's is often half the real one, or less.", "Spin–orbit coupling takes the ground state's density of states at the Fermi level from 0.00 to 0.91 per eV per atom."]}, "run_times": {"this_property": ["r²SCAN single point, 2 runs (9 atoms): 12 s (36 k-points) and 15 s (150 k-points) on 4 vCPUs (Intel Xeon).", "r²SCAN single point with band energies, 3 runs (9 atoms, 100 k-points): from 14 s (bands at 8 k-points) to 30 s (bands at 72 k-points) on 4 vCPUs (Intel Xeon), summing to 64 s.", "r²SCAN+SOC single point with band energies (9 atoms, 75 k-points, with a search for the band edges over many further k-points): 17 s on 16 vCPUs (Intel Xeon).", "Together these used 11 vCPU-minutes."]}}